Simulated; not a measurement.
{"step": "CH4* → CH3* + H*", "face": "Rh(211)", "about": "Part of a network of reactions for the thermal atomic layer deposition of Rh on itself. The slab was cut from the crystal at rev-vdW-DF2's lattice (a = 3.811 Å), and is 8.4 Å thick, with its lowest 50% of atoms held. It has (111) terraces three atoms wide, between (100) steps. In rev-vdW-DF2's tests of this slab with Cl, CO and an adatom, a finer k-mesh than the energies' moved an energy of adsorption by up to 0.02 eV (1.3%), a wider cell (where the site was the same) by 0.006 eV (0.4%), and more held layers by 0.03 eV (1.7%), where the percentages are of those energies' mean size. The clean slab has no moment in rev-vdW-DF2, but r²SCAN+rVV10 has a magnetic state that is 2 meV an atom lower, which isn't used.", "method": "Plane-wave PAW DFT in our DFT code. rev-vdW-DF2 made the structures and vibrations, from starts that learned potentials proposed, and r²SCAN+rVV10, optB88-vdW and RPBE are single points on those structures. optB88-vdW is close kin to rev-vdW-DF2, so their agreement shows little, and RPBE has no dispersion, so it binds large fragments too weakly. A star marks what is adsorbed. Each fragment is alone in its cell on a clean face, where a film that grows is crowded and rough. Energies are electronic, with no zero-point energy unless they say so. The slab is Rh72, with its lowest 36 atoms held, in a cell of 1.07 nm² by 25 Å, with a dipole correction. Its k-mesh is 2×2 shifted for structures and 3×3 for energies, which are extrapolated from a Gaussian smearing of 0.2 eV. Each energy had a search for lower electronic states. rev-vdW-DF2's also tested for a magnet, and the other methods have spin only where it found one. Wavenumbers are with the slab held still, so by the reduced mass the stretch of a bond to one of its atoms is too low, by up to about half where that atom is much the lighter. Reactants and products are each at their lowest found, and apart, from runs that aren't among those timed here. Free molecules and solids were relaxed in rev-vdW-DF2 too, in cells and meshes of their own, and each method has one cutoff for them and the slab. Atoms count as bonded within 1.22 times the sum of their covalent radii plus 0.1 Å, and hollows of different stacking aren't told apart.", "search": "The learned potential PET-MAD began 18 scans and 40 guesses with the bonds half made, and refined the lowest, which it also tried at 24 other places. Another learned potential climbed from 32 copies of the lowest tops. DFT tried 4 of the lowest paths, and a lower one may exist. Moves between sites and conformers are taken to be faster than the step. One calculator jumped between all these structures, which is the likely cause of any warning on its trajectory's energy.", "known_errors": ["Against 15 barriers of small molecules on Ru, Rh, Ir and NiAl, derived from measurements (three are those of functionals that match molecular beams, one of them RPBE), the mean absolute error was 0.41 eV (46% of the mean size) in rev-vdW-DF2, 0.50 (55%) in r²SCAN+rVV10, 0.35 (39%) in optB88-vdW and 0.16 (18%) in RPBE. On average rev-vdW-DF2 put the 7 from the gas 0.56 eV (77%) too low, the 5 splittings on the surface 0.29 eV (31%) too low and the 3 recombinations 0.28 eV (22%) too high. In rev-vdW-DF2, 29 differences between them of over 0.2 eV (0.87 on average) were 58% off, and 86% had the right sign. So rev-vdW-DF2 missed our pass mark (0.2 eV and 25%, with differences under 50% off and 85% right in sign). RPBE met it. Trends between faces are barely tested. No measured case had a halogen, a precursor or a large ligand, or was on Mo or a silicide.", "A random 162 steps were searched again on PET-MAD alone, about three times as hard and from another seed. In rev-vdW-DF2 its top was over 0.1 eV lower (about 14% of a typical barrier) in 24, and that much higher in 11. Only 10 of the lower ones were converged saddles that lead to the products, and those were at most 0.5 eV lower.", "As a test of the program alone, VASP made r²SCAN+rVV10 single points on the same structures for 1099 steps of smaller fragments without spin. Its barriers differed from our DFT code's by a mean 0.004 eV (0.6% of their mean size), and by at most 0.03."], "outcome": "The top is a saddle that was converged on DFT's forces, with a negative curvature along its mode. DFT relaxations from its two sides gave the structures before and after it. Those could stop at 0.05 eV/Å, so either may be a shelf and no true minimum.", "top_above_the_reactants_eV": {"rev-vdW-DF2": 0.46, "r²SCAN+rVV10": 0.48, "optB88-vdW": 0.52, "RPBE": 0.57, "range": "0.11 eV, 22% of their mean size (0.06 eV without RPBE)"}, "top_above_the_free_molecule_eV": {"rev-vdW-DF2": 0.22, "r²SCAN+rVV10": 0.11, "optB88-vdW": 0.27, "RPBE": 0.7, "range": "0.59 eV, 182% of their mean size (0.16 eV without RPBE)", "signs": "agree"}, "reaction_energy_eV": {"rev-vdW-DF2": -0.29, "r²SCAN+rVV10": -0.37, "optB88-vdW": -0.2, "RPBE": -0.08, "range": "0.29 eV, 123% of their mean size (0.17 eV without RPBE)", "signs": "agree"}, "rates": {"about": "By transition-state theory, at kT/h over the highest in free energy of the top and the two sides, with no tunnelling, diffusion or count of equivalent paths. Where two fragments meet, a constant is per site, and is to be multiplied by both coverages. The adsorbate's atoms vibrate harmonically on a rigid slab, with imaginary modes and those under 50 cm⁻¹ raised to that, which understates the entropy of what is loosely bound.", "°C": [200, 300, 400], "forward": {"rev-vdW-DF2_zero_point_change_to_the_top_eV": -0.13, "rev-vdW-DF2_prefactor_over_the_top_at_300_°C_per_s": "9.4e+11", "log10_rate_constant_per_s": {"rev-vdW-DF2": [8.4, 9.1, 9.5], "r²SCAN+rVV10": [8.2, 8.9, 9.4], "optB88-vdW": [7.8, 8.5, 9.1], "RPBE": [7.3, 8.1, 8.7], "range": [1.1, 1.0, 0.8], "range_without_RPBE": [0.6, 0.6, 0.4]}}, "backward": {"rev-vdW-DF2_zero_point_change_to_the_top_eV": 0.01, "rev-vdW-DF2_prefactor_over_the_top_at_300_°C_per_s": "4.1e+13", "log10_rate_constant_per_s": {"rev-vdW-DF2": [5.5, 7.0, 8.0], "r²SCAN+rVV10": [4.5, 6.1, 7.3], "optB88-vdW": [5.7, 7.2, 8.2], "RPBE": [6.6, 7.9, 8.8], "range": [2.1, 1.8, 1.5], "range_without_RPBE": [1.2, 1.1, 0.9]}}, "from_the_gas": {"about": "Of an ideal gas that is trapped at every collision, and then either leaves or takes this step, on 15 sites a nm².", "collisions_per_site_and_s_at_10_Pa": [20000.0, 18000.0, 17000.0], "log10_chance_per_collision": {"rev-vdW-DF2": [-2.8, -2.5, -2.2], "r²SCAN+rVV10": [-1.7, -1.5, -1.4], "optB88-vdW": [-3.3, -2.9, -2.6], "RPBE": [-7.9, -6.7, -5.8], "range": [6.2, 5.2, 4.4], "range_without_RPBE": [1.6, 1.4, 1.2]}}}, "in_rev-vdW-DF2": {"apart": {"CH4*": "no bond to the slab", "CH3*": "C to 2 Rh; H to 1 Rh", "H*": "H to 2 Rh"}, "along_the_path": {"before": {"eV_against_the_top_on_the_structures_mesh": -0.46, "parting_C1–H2_Å": 1.12, "bonded": "no bond to the slab"}, "top": {"eV_against_the_top_on_the_structures_mesh": 0.0, "parting_C1–H2_Å": 1.56, "bonded": "C to 1 Rh; H to 2 Rh"}, "after": {"eV_against_the_top_on_the_structures_mesh": -0.71, "parting_C1–H2_Å": 2.74, "bonded": "C to 2 Rh; H to 2 Rh; H to 1 Rh"}}, "at_the_top": {"bonds_to_the_slab_Å": {"C1–Rh(s)": [2.17], "H2–Rh(s)": [1.68, 1.96]}, "own_bonds_Å": {"C1–H3": 1.1, "C1–H4": 1.1, "C1–H5": 1.1}, "bader_charge_e": -0.05, "bader_charges_e": {"C1": -0.17, "H2": -0.01, "H3": 0.04, "H4": 0.04, "H5": 0.05}, "work_function_eV": {"clean": 5.15, "with_it": 4.85}, "d_band_centre_of_the_bonded_atoms_when_clean_eV": -1.6, "largest_move_of_a_slab_atom_Å": 0.09, "wavenumbers_cm-1": "772i 53 75 157 306 415 742 818 1167 1352 1400 1634 2940 3025 3051", "structure_Å": "C1 0.00 0.00 2.14; H2 0.69 -1.02 1.19; H3 0.81 -0.36 2.79; H4 -0.96 -0.27 2.59; H5 0.12 1.08 1.99; Rh(s) -0.47 -0.52 0.08; Rh(s) 1.62 -2.28 0.01"}}, "notes": ["In RPBE the reactant lies above the free molecule at this structure, so that method's rates here mean little.", "No barrier was sought between the gas and its adsorbed state."], "run_times": ["a search for a fragment's poses with the learned potential PET-MAD (77 atoms): 139 s on 16 vCPUs (Intel Xeon).", "a search for a step's saddles with the learned potential PET-MAD (77 atoms): 441 s on 16 vCPUs (AMD EPYC).", "rev-vdW-DF2 search for a saddle and its ends in our DFT code, with the learned potential PET-MAD choosing the steps, 2 runs (77 atoms): 654 to 1,016 s each on 16 vCPUs (AMD EPYC).", "rev-vdW-DF2 relaxation of a slab in our DFT code (72 atoms): 34 s on 16 vCPUs (AMD EPYC).", "rev-vdW-DF2 single point on a slab in our DFT code, with a search for lower electronic states, 3 runs (72 to 77 atoms): 25 to 884 s each on 16 vCPUs (AMD EPYC, Intel Xeon).", "r²SCAN+rVV10 single point on a slab in our DFT code, with a search for lower electronic states, 2 runs (72 to 77 atoms): 122 to 165 s each on 16 vCPUs (AMD EPYC).", "optB88-vdW single point on a slab in our DFT code, with a search for lower electronic states, 2 runs (72 to 77 atoms): 38 to 67 s each on 16 vCPUs (AMD EPYC).", "RPBE single point on a slab in our DFT code, with a search for lower electronic states, 2 runs (72 to 77 atoms): 29 to 40 s each on 16 vCPUs (AMD EPYC).", "searches for saddles and their ends with a learned potential, and not DFT (77 atoms): 19 s on one shared H100.", "rev-vdW-DF2 force constants of an adsorbate by finite differences in our DFT code (77 atoms): 474 s on 16 vCPUs (AMD EPYC)."]}